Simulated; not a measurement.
{"series": "Capture at the levels of Nb_Zr in monoclinic ZrO₂", "what_changes": "the charge", "about": "These values are gathered from the members' own records, and the series may have further members that aren't given here. A pair of members is compared in the methods that have both. The methods disagree on it if two put it in opposite orders, each by more than any stated margin, and it's otherwise too close to tell if one is within that margin. Signs are counted likewise. A percentage is null where the mean size is within the margin. Agreement between methods doesn't show that they're right.", "quantities": [{"quantity": "the level above the valence band, in eV", "methods_and_checks": ["DFT, in supercells of 120 to 224 sites, with the screened hybrid HSE06, r²SCAN with 1/ε∞ of exact exchange (DD-r²SCAN), the middle-range hybrid HISS and plain r²SCAN. Each has its own band edges and its own curves, along the line between the two charges' minima. A small v is a vacancy. HSE06's levels passed their lab check, missing 55 measured ones, mostly in Si, Ge and GaN, by 0.13 eV on average (10% of the gap), while HISS's and r²SCAN's failed it. HSE06's differences within a host missed by 0.14 eV, nearly their own mean size, its only three in oxides were about 0.4 eV too shallow, and no gate oxide or silicon nitride was checked."], "members": [{"member": "(+1/0)", "HSE06": 3.82, "DD-r²SCAN": 4.13, "HISS": 4.19, "r²SCAN": 3.22}, {"member": "(0/-1)", "HSE06": 4.46, "DD-r²SCAN": 4.76, "HISS": 4.98, "r²SCAN": 3.71}], "agreement": {"margin": 0.03, "all methods": {"on_each_member's_sign": {"agree": 2, "disagree": 0}, "on_each_pair's_order": {"disagree": 0}}, "DD-r²SCAN against HSE06": {"on_each_member's_sign": {"agree": 2, "disagree": 0}, "on_each_pair's_order": {"disagree": 0}, "mean_difference": 0.305, "mean_absolute_difference_as_percent_of_the_mean_size": 7.4, "mean_absolute_difference_in_changes_between_members_as_percent_of_their_mean_size": 1.6}, "HISS against HSE06": {"on_each_member's_sign": {"agree": 2, "disagree": 0}, "on_each_pair's_order": {"disagree": 0}, "mean_difference": 0.445, "mean_absolute_difference_as_percent_of_the_mean_size": 10.7, "mean_absolute_difference_in_changes_between_members_as_percent_of_their_mean_size": 23.4}, "r²SCAN against HSE06": {"on_each_member's_sign": {"agree": 2, "disagree": 0}, "on_each_pair's_order": {"disagree": 0}, "mean_difference": -0.675, "mean_absolute_difference_as_percent_of_the_mean_size": 16.3, "mean_absolute_difference_in_changes_between_members_as_percent_of_their_mean_size": 23.4}}}, {"quantity": "the mean of the two charges' relaxation energies, in eV", "methods_and_checks": ["DFT, in supercells of 120 to 224 sites, with the screened hybrid HSE06, r²SCAN with 1/ε∞ of exact exchange (DD-r²SCAN), the middle-range hybrid HISS and plain r²SCAN. Each has its own band edges and its own curves, along the line between the two charges' minima. A small v is a vacancy. These missed their lab check: 20 in HSE06, mostly in GaN, were too large by 0.17 eV on average (53% of their mean), as an offset and not a factor, though changes within a host were good to 28%."], "members": [{"member": "(+1/0)", "HSE06": 0.9, "DD-r²SCAN": 0.93, "r²SCAN": 0.77}, {"member": "(0/-1)", "note": "r²SCAN's rests on an extended curve.", "HSE06": 0.86, "DD-r²SCAN": 0.91, "HISS": 0.99, "r²SCAN": 0.69}]}, {"quantity": "the classical barrier to capturing an electron, in eV, where the level is in the gap and the curves give one under 2.5", "methods_and_checks": ["DFT, in supercells of 120 to 224 sites, with the screened hybrid HSE06, r²SCAN with 1/ε∞ of exact exchange (DD-r²SCAN), the middle-range hybrid HISS and plain r²SCAN. Each has its own band edges and its own curves, along the line between the two charges' minima. A small v is a vacancy. These missed their lab check: half of 16 in HSE06 were 0.12 to 2.3 eV where the measured activation energy is under 0.09, so a high one doesn't show that the real capture is slow."], "members": [{"member": "(+1/0)", "note": "DD-r²SCAN's and r²SCAN's rest on an extended curve.", "HSE06": 0.09, "r²SCAN": 0.01}, {"member": "(0/-1)", "note": "DD-r²SCAN's, HISS's and r²SCAN's rest on an extended curve.", "HSE06": 0.0, "DD-r²SCAN": 0.04, "HISS": 0.01, "r²SCAN": 0.02}]}]}